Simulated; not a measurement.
{"formula": "CsFeHfS3", "space_group": "P-1", "property": "orbital make-up of the electronic states", "method": {"name": "r²SCAN, with Löwdin's projections of the states", "program": "our DFT code", "known_error": "In our tests on 61 crystals, our DFT code and VASP agreed within 0.05 eV on a centre and 1 point on a share nine times in ten, but another choice of orbitals often changes a share by 10 to 60% of itself, and typically moves a centre by 0.1 eV, or by 0.3 for an early metal's d and 0.7 for a metal's p."}, "notes": ["Our DFT code projects the states on free atoms' orbitals, made orthogonal by Löwdin's method, and our own script averages over energy, so counts and shares are approximate.", "A shell's centre is the mean energy of the middle 80% of its filled states, over all its element's atoms, and its marks are the means around their 10% and 90% points. Its count includes its share of the bonds, so a formally empty shell has one too.", "Energies are from the valence-band top, and states are counted down to −12 eV, or −17 for Cs 5p, Hf 5d and S 3p. A shell may have gaps between its marks, so its centre is a mean and needn't be a level. Weight in a distant band can pull a mark far out, and the centre too.", "The shares of the highest filled and the lowest empty state are means over any states that are degenerate with them. Those within 0.3 eV can differ, since a flatter band nearby can outweigh that state.", "The rest of the states lies in shells that aren't named, such as most elements' outer s, or in no orbital, as between the atoms. Most metals' empty p shells aren't projected on, so their neighbours' counts and shares take in part of that weight.", "The empty d shell of Cs isn't projected on, so the other atoms' shares take in part of that weight.", "These states are calculated without spin–orbit coupling, which would split Cs 5p and Hf 5d.", "The remaining notes are on the crystal's structure and ground state.", "r²SCAN's large moments can open a gap in a chalcogenide or pnictide of Fe, Co or Ni that is really a metal, as FeSe is, though a real gap may also be over twice as wide.", "r²SCAN can choose the wrong magnetic order, or give one to a crystal that really has none.", "r²SCAN puts the magnetic metals Cr, Fe and Co too low in energy beside many of their compounds, so this crystal's energy above the hull may be too high."], "structure": {"cell": {"a": 7.489, "b": 9.102, "c": 9.724, "alpha": 116.29, "beta": 90.3, "gamma": 90.2}, "sites": [["Cs", "2i", 0.1234, 0.2685, 0.248], ["Cs", "2i", 0.3763, 0.7315, 0.7544], ["Fe", "2i", 0.1077, 0.4224, 0.9037], ["Fe", "2i", 0.3645, 0.5931, 0.1085], ["Hf", "2i", 0.1255, 0.8106, 0.3381], ["Hf", "2i", 0.3854, 0.1814, 0.6567], ["S", "2i", 0.1255, 0.7171, 0.0487], ["S", "2i", 0.1276, 0.9812, 0.6399], ["S", "2i", 0.1298, 0.3681, 0.6463], ["S", "2i", 0.3732, 0.6319, 0.3614], ["S", "2i", 0.3743, 0.023, 0.3594], ["S", "2i", 0.374, 0.3057, 0.9487]], "relaxed_in": "r²SCAN", "starting_structure": "a calculated one from the Alexandria database"}, "values": {"filled_shells": {"Cs 5p": {"electrons_per_atom": 6.0, "centre_eV": -9.57, "lower_mark_eV": -10.2, "upper_mark_eV": -9.0}, "Fe 3d": {"electrons_per_atom": 6.6, "centre_eV": -2.61, "lower_mark_eV": -5.0, "upper_mark_eV": -0.5}, "Hf 5d": {"electrons_per_atom": 2.7, "centre_eV": null, "lower_mark_eV": null, "upper_mark_eV": -0.9}, "S 3p": {"electrons_per_atom": 4.8, "centre_eV": -3.95, "lower_mark_eV": -5.7, "upper_mark_eV": -2.0}}, "shares_within_0.3_eV_of_the_valence_band_top_percent": {"Fe 3d": 62, "Hf 5d": 20, "S 3p": 13, "the rest": 6}, "shares_within_0.3_eV_of_the_conduction_band_bottom_percent": {"Hf 5d": 47, "Fe 3d": 31, "S 3p": 11, "the rest": 11}, "shares_of_the_highest_filled_state_percent": {"Fe 3d": 65, "Hf 5d": 17, "S 3p": 13, "the rest": 6}, "shares_of_the_lowest_empty_state_percent": {"Hf 5d": 56, "Fe 3d": 20, "S 3p": 11, "the rest": 13}}, "ground_state": {"method": "r²SCAN", "program": "our DFT code", "energy_above_hull_meV_per_atom": 23, "magnetic_order": "antiferromagnetic"}, "notes_on_the_results": {"notes": ["Part of Hf 5d lies far down, among the s bands, which pull its lower mark down to −11.9 eV, and can pull its centre too, which comes out at −4.52 eV, so neither is given as a value.", "The highest energy at which Cs 5p holds most of the states is −8.87 eV, and the next band begins 2.55 eV above that.", "The remaining notes are on the crystal's structure and ground state.", "The crystal's relaxation began in space group P2_1/m with 12 atoms in the primitive cell, and didn't keep that symmetry."]}, "run_times": {"this_property": ["Our DFT code, r²SCAN single point with density of states (48 atoms, 36 k-points, 175-point k-mesh for the density of states, spin-polarised): 16 min on 16 vCPUs (Intel Xeon)."]}}